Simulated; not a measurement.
{"formula": "Mg2TiO4", "space_group": "Fd-3m", "property": "point defect", "of": {"defect": "interstitial Mg"}, "method": {"name": "HSE06 supercell at one k-point, with the atoms held where r²SCAN left them after a search in PBEsol, and corrected for its size", "program": "VASP 6.6.1, with our DFT code for the band gap and the permittivities, and pydefect 0.10.1 for the correction"}, "notes": ["Each charge's spin was chosen at a k-point that splits degenerate levels, and in PBEsol unless another came close there, so a higher one may be the true one. Only its likeliest places were calculated, so a lower one may have been missed. Only the nearest neighbours are listed, so longer bonds may be left out.", "In such a compound of Ti, HSE06's gap may be too wide as well as too narrow, and the levels' depths err with it.", "The remaining notes are on the crystal's structure and ground state.", "In a wide-gap oxide of Ti, V, Nb, Ta, Mo or W, the gap in r²SCAN is typically 0 to 15% below the measured edge of absorption, by our tests."], "structure": {"origin_choice": 2, "cell": {"a": 8.378}, "sites": [["Mg", "16c", 0, 0, 0], ["Ti", "8b", 0.375, 0.375, 0.375], ["O", "32e", 0.2482, 0.2482, 0.2482]], "relaxed_in": "r²SCAN", "starting_structure": "a calculated one from the Open Quantum Materials Database"}, "values": {"host_band_gap_eV": 6.3, "stable_charges": [2, 1, 0], "further_charges_may_be_stable": true, "transition_levels": [{"charges": "+2/+1", "above_valence_band_eV": 3.47, "below_conduction_band_eV": 2.83}, {"charges": "+1/0", "above_valence_band_eV": 5.31, "below_conduction_band_eV": 0.99}]}, "ground_state": {"method": "r²SCAN", "program": "our DFT code", "energy_above_hull_meV_per_atom": 0, "magnetic_order": "none"}, "notes_on_the_results": {"notes": ["Charges from +2 to −2 were calculated, in a supercell of 84 atoms whose images lie 10.3 Å apart. There, at one mean-value k-point, away from Γ, VASP relaxed 14 defect structures with PBEsol, and then, with r²SCAN, the best at each charge that the defect held. A relaxation stops, often at its first step in the second functional, once it is predicted to gain under 4 meV more in the first or 8 meV in the second, and that gain is counted. One that runs out of steps may have up to 50 meV left. The size correction (after Kumagai and Oba) uses a static permittivity of 9.6.", "VASP then ran HSE06 on four of the defect's structures and on the perfect cell, with the atoms held. Those are the states that were stable in r²SCAN or might become so, and the hybrid hasn't tested any other charge. The valence-band top is the perfect cell's highest level, moved by r²SCAN's step from its k-point to the true top, and the gap of 6.3 eV is HSE06's by our DFT code.", "As the Fermi level rises through the gap, the defect's charge goes from +2 to +1, then 0. (+2/+1) lies 3.47 eV above the valence-band top and 2.83 eV below the conduction-band bottom. (+1/0) lies 5.31 eV above the valence-band top and 0.99 eV below the conduction-band bottom. No negative state was found to be stable in the gap.", "Counting from the valence-band top, the study from r²SCAN's energies, in the same gap, has (+2/+1) at 3.30 eV; (+1/0) unsettled at 6.00 eV. That study's energy at a charge of +1 isn't plain r²SCAN's, whose self-interaction tends to spread a carrier. The trapped electron's energy is taken from its orbital, as calculated in the same structure without that carrier.", "At a charge of +2, it has 5 O at 1.83 to 2.15 Å, and one Ti atom has moved 1.4 Å away from it. At a charge of +1, with one unpaired electron and 80% of the atoms' spin on one Ti, it has 5 O at 1.83 to 2.22 Å, and one Ti atom has moved 1.4 Å away from it. At a charge of 0, with two unpaired electrons and 93% of the atoms' spin on two Ti, it has 6 O at 1.97 to 2.17 Å and 2 Ti at 2.34 Å.", "With self-interaction taken out, the study in r²SCAN traps an electron 3.00 eV from the conduction-band bottom, at a charge of +1. Methods can differ by half an eV or more on such a carrier, even on one structure.", "At a charge of −1, r²SCAN's own state would be stable. It is left out, since this method can't put a further electron's energy on the same footing as the trapped first one's, so the defect may well turn negative."], "on_the_method": {"known_error": "This sort of defect wasn't checked systematically, but donors' levels deeper than 0.1 eV were 0.3 eV from measured ones on average, and anion vacancies' 0.5 eV."}}, "run_times": {"this_property": ["Our DFT code, r²SCAN single point (14 atoms, 4×4×4 k-mesh): 5 s on 4 vCPUs (AMD EPYC).", "Our DFT code, HSE06 single point with band energies (14 atoms, 4×4×4 k-mesh, bands at 1 k-point): 31 s on 16 vCPUs (AMD EPYC).", "Our DFT code, r²SCAN single point with band energies (14 atoms, 5×5×5 k-mesh, bands at 4 k-points): 9 s on 4 vCPUs (AMD EPYC).", "Our DFT code, r²SCAN DFPT Γ-point phonons, permittivity and Born charges with their ground state (14 atoms, 4×4×4 k-mesh, further k-points of its own for the field's response): 22 s on 16 vCPUs (AMD EPYC).", "pydefect, finite-size charge corrections, 23 runs: 1 to 4 s each on 4 vCPUs (AMD EPYC), summing to 51 s.", "Its runs, timed or not, include those on the perfect crystal, and the semilocal search for the defect's structures."]}}